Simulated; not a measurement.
{"formula": "YSb", "space_group": "Fm-3m", "property": "Mössbauer parameters", "of": {"nucleus": "121Sb"}, "method": {"name": "r²SCAN+rVV10", "program": "dft", "known_error": "In our tests its isomer shifts missed 16 measured ones by 0.5 mm/s on average, and its quadrupole couplings missed 83 measured ones of various elements, three of them Sb's, by 10% in the median."}, "notes": ["The parameters are for atoms at rest.", "The isomer shift is against InSb, from the density at the nucleus by a straight line that is fitted to measured shifts. In our tests that line put InSb itself at +0.47 mm/s, and not at zero. How well it ranks similar crystals hasn't been tested.", "The values leave out spin–orbit coupling."], "structure": {"cell": {"a": 6.184}, "sites": [["Y", "4a", 0, 0, 0], ["Sb", "4b", 0.5, 0.5, 0.5]], "relaxed_in": "r²SCAN+rVV10", "starting_structure": "a measured one from the Crystallography Open Database"}, "values": {"sites": {"Sb": {"isomer_shift_mm_per_s": 1.48, "quadrupole_coupling_mm_per_s": 0}}}, "ground_state": {"method": "r²SCAN+rVV10", "program": "dft", "energy_above_hull_meV_per_atom": 0, "magnetic_order": "none"}, "notes_on_the_results": {"notes": ["By Löwdin's projections, Sb's valence shell holds 1.53 s and 4.02 p electrons. These counts move charge from anions to cations, so they compare only between sites with like neighbours, and to about 0.03 electron. In a few test crystals an s electron was worth about −19 mm/s of shift, and a p electron +1."]}, "run_times": {"this_property": ["r²SCAN+rVV10 single point with electric field gradients, 2 runs (2 atoms): 4 s (19×19×19 k-mesh) and 8 s (26×26×26 k-mesh) on 4 vCPUs (AMD EPYC).", "r²SCAN+rVV10 single point (2 atoms, 15×15×15 k-mesh): 5 s on 4 vCPUs (Intel Xeon).", "Together these used 68 vCPU-seconds."]}}